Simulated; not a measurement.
{"formula": "V2WO8", "space_group": "Cm", "property": "Seebeck coefficient against doping and temperature", "of": {"carriers": "electrons"}, "method": {"name": "Boltzmann equation at a constant relaxation time, on HSE06's bands with spin–orbit coupling, as our own script fitted them to its levels and r²SCAN's", "program": "The DFT code and BoltzTraP2 26.3.1", "known_error": "In our only tests with gaps over 1 eV in r²SCAN, on three oxides and TiCoSb, whose gaps reach 2.2 eV, it fell short of all 14 measured coefficients, typically by a third. Our checks add no k-points between the lines that a note describes, so a value can occasionally be off by several times what they show, above all where many bands cross near an edge, as in a supercell."}, "notes": ["Each mass is that of one parabolic band with as many electrons and the same conductivity or Seebeck coefficient.", "While one sign of carrier conducts, the coefficient depends on how the relaxation time changes with energy, and not on its length. The second set of values has scattering in proportion to the density of states, which in doped crystals missed measurements by more, nearly always falling short, and sometimes had the wrong sign.", "The highest power factor is sought among the dopings of 10¹⁷ to 10²¹ per cm³ that give the coefficient the carriers' own sign, and leave the Fermi level within 0.5 eV of the gap.", "Doping only moves the Fermi level in the static crystal's bands, which is crude at 10²¹ per cm³. Phonon drag and polarons are left out, and whether the crystal can be so doped or so heated isn't calculated.", "The remaining notes are on the crystal's structure and ground state.", "The gap in r²SCAN is typically 20 to 30% too narrow, by our tests."], "caution": "Some of these results are doubtful; see the notes after them.", "structure": {"cell": {"a": 18.967, "b": 3.665, "c": 4.107, "beta": 90.12}, "sites": [["V", "2a", 0, 0, 0], ["V", "2a", 0.3792, 0, 0.2066], ["W", "2a", 0.1899, 0, 0.0252], ["O", "2a", 0.0007, 0, 0.6158], ["O", "2a", 0.0908, 0, 0.0978], ["O", "2a", 0.1898, 0, 0.6052], ["O", "2a", 0.2884, 0, 0.1023], ["O", "2a", 0.3777, 0, 0.5907], ["O", "2a", 0.4806, 0, 0.0955], ["O", "2a", 0.6894, 0, 0.1147], ["O", "2a", 0.8981, 0, 0.112]], "relaxed_in": "r²SCAN", "starting_structure": "a calculated one from the Alexandria database"}, "values": {"net_doping_per_cm3": [1e+18, 1e+19, 1e+20, 1e+21], "seebeck_coefficient_microvolt_per_K": {"300 K": [-623, -426, -234, -75], "600 K": [-702, -504, -307, -117], "900 K": [-736, -538, -339, -141]}, "seebeck_coefficient_with_scattering_by_density_of_states_microvolt_per_K": {"300 K": [-571, -374, -187, -69], "600 K": [-679, -481, -288, -130], "900 K": [-737, -539, -343, -162]}, "seebeck_coefficient_by_axis_microvolt_per_K": {"best conducting": {"300 K": [-628, -431, -239, -78], "600 K": [-708, -509, -312, -122], "900 K": [-741, -542, -344, -145]}, "second": {"300 K": [-580, -382, -189, -39], "600 K": [-648, -449, -252, -55], "900 K": [-674, -476, -277, -68]}, "third": {"300 K": [-606, -408, -212, -15], "600 K": [-652, -454, -254, -39], "900 K": [-671, -472, -272, -57]}}, "conductivity_over_relaxation_time_1e18_per_ohm_m_s": {"300 K": [0.019, 0.19, 1.9, 17], "600 K": [0.018, 0.17, 1.7, 16], "900 K": [0.016, 0.16, 1.6, 15]}, "conductivity_over_relaxation_time_by_axis_1e18_per_ohm_m_s": {"best conducting": {"300 K": [0.05, 0.5, 5.0, 47], "600 K": [0.048, 0.48, 4.7, 45], "900 K": [0.046, 0.46, 4.5, 44]}, "second": {"300 K": [0.0048, 0.048, 0.43, 2.3], "600 K": [0.003, 0.029, 0.28, 1.7], "900 K": [0.0021, 0.021, 0.2, 1.4]}, "third": {"300 K": [0.0029, 0.029, 0.28, 1.6], "600 K": [0.002, 0.02, 0.19, 1.2], "900 K": [0.0014, 0.014, 0.14, 0.88]}}, "fermi_level_above_the_conduction_band_bottom_eV": {"300 K": [-0.12, -0.06, 0.0, 0.12], "600 K": [-0.3, -0.18, -0.06, 0.11], "900 K": [-0.5, -0.32, -0.13, 0.09]}, "conductivity_mass_in_electron_masses": {"300 K": [1.5, 1.5, 1.5, 1.7], "600 K": [1.6, 1.6, 1.6, 1.8], "900 K": [1.7, 1.7, 1.7, 1.8]}, "seebeck_mass_in_electron_masses": {"300 K": [2.7, 2.7, 2.8, 2.6], "600 K": [2.5, 2.5, 2.5, 2.2], "900 K": [2.2, 2.2, 2.2, 1.9]}, "highest_power_factor_over_relaxation_time_1e10_W_per_m_K2_s": {"300 K": 13, "600 K": 25, "900 K": 32}, "doping_at_that_power_factor_per_cm3": {"300 K": 3e+20, "600 K": 5e+20, "900 K": 6e+20}, "seebeck_coefficient_at_that_power_factor_microvolt_per_K": {"300 K": -145, "600 K": -170, "900 K": -181}, "gap_of_these_bands_eV": 2.68}, "ground_state": {"method": "r²SCAN", "program": "dft", "energy_above_hull_meV_per_atom": 23, "magnetic_order": "none"}, "notes_on_the_results": {"notes": ["The bands are r²SCAN's, corrected by a fit to HSE06's own levels at 53 k-points. Near the edges the fit misses a point that is left out of it by about 7 meV, on average.", "The bands have a gap of 2.68 eV, against a gap of 1.62 eV in r²SCAN with spin–orbit coupling.", "Within 0.3 eV of their bottom, the conduction bands have minima at the zone-boundary point k = (1, 0, 0) (one valley). Here k is in the reciprocal axes of the conventional cell. Valleys with a barrier of under 15 meV between them count as one. Where two bands cross, the interpolation can make the crossing look like a valley.", "The sums count the calculated bands' states within 1.2 eV of the band edges, with BoltzTraP2's limit on the Fermi function's argument (fd._FD_XMAX) set to 60. For the second set, our script finds the mean squared velocity at each energy in bins of 0.005 meV, on up to eight randomly shifted k-meshes.", "BoltzTraP2 interpolated the bands from 1,556 k-points that symmetry leaves distinct, and misses further points near the edges by about 1 meV. The crystal's lattice planes lie up to 9.5 Å apart, so each k-point near a band edge was put on a line of 16 across the zone, at right angles to those planes. As a check, the sums were repeated with lines of half as many, and with a Fourier series that is smoother from one line to the next, each time with other random shifts. That changes the given tables of Seebeck coefficients and conductivities by 1% or less, with a coefficient's size taken as at least 86 μV/K and at most 500.", "The values without an axis are for grains of all orientations side by side. In so low a symmetry the axes are the conductivity's principal ones, which are found anew at each doping and temperature. It can conduct under 5% as well along the second and along the third as it does at best, so the coefficient there is of little use."]}, "run_times": {"this_property": ["r²SCAN+SOC single point with band energies, 15 runs (11 atoms, 60 k-points): from 6 s (bands at 12 k-points) to 39 s (bands at 152 k-points) on 16 vCPUs, summing to 6.3 min.", "Gaussian-process model of a hybrid's correction to the bands, 3 runs: 2 to 3 s each on 4 vCPUs (AMD EPYC), summing to 7 s.", "HSE06+SOC single point with band energies, 2 runs (11 atoms, 30 k-points, light settings): 1.9 min (bands at 18 k-points) and 3.1 min (bands at 23 k-points) on 16 vCPUs (AMD EPYC).", "BoltzTraP2, band interpolation and Boltzmann transport, 3 runs (11 atoms, 18 bands): from 32 s (787 irreducible k-points) to 45 s (1,556 irreducible k-points) on 4 vCPUs (Intel Xeon), summing to 1.9 min.", "BoltzTraP2, band interpolation and search for valleys (11 atoms, 18 bands, 350 irreducible k-points): 6 s on 4 vCPUs (Intel Xeon).", "Together these used 3.1 vCPU-hours."]}}